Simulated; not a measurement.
{"formula": "BiSbTe3", "space_group": "P2/m", "property": "a dopant's or impurity's charge states, levels and formation energy", "of": {"defect": "Nb on Sb's site"}, "series": ["Guests on Sb's site in BiSbTe3 (P2/m)", "Nb on Sb's site in different crystals"], "results": {"r²SCAN+rVV10": {"method": {"name": "r²SCAN+rVV10 supercell at one k-point, searched from several starting structures in PBEsol, corrected for its size, and set against HSE06's band edges, with the energies of the states that are stable or nearly so from a larger supercell of 100 atoms at four k-points", "program": "VASP 6.6.1 for the supercells and the alignment of the band edges, and our DFT code for the host's permittivities, gap in HSE06 and competing phases, with our own scripts for the search, the relaxations and the size correction", "known_error": "As it's run here, against 33 measured levels of 4d and 5d metals on a site (21 in Si or Ge), this method was 0.18 eV off on average, or 14% of the gap (35% at worst), and mostly too high, where guessing mid-gap is 26% off. Any that it didn't find in the gap (5) count as at its edge. That passed our mark. For impurities of all sorts it missed our pass mark in Ge, since it lacked over a fifth of the levels and it often mistook the change from one guest to another: 29 levels were 24% of the gap off on average, and mostly too high. The tests of the method as it's run here weren't blind: the calculation, and our rules for which values count, were refined after results on those cases had been seen, though nothing was fitted to them. Formation energies were checked only for 8 interstitial 3d metals in Si, and were 0.43 eV (16%) from measured ones on average, and mostly too low.", "formation_energies": "They are VASP's, all lowered by 0.02 eV, which is our DFT code's difference from it on single points at a charge of +1, each with its own elements. That is because VASP's PAW files here are lighter."}, "values": {"host_band_gap_in_HSE06_eV": 0.6, "stable_charges": [2, 1, 0, -1], "further_charges_may_be_stable": true, "transition_levels": [{"charges": "+2/+1", "above_valence_band_eV": 0.2, "below_conduction_band_eV": 0.41}, {"charges": "+1/0", "above_valence_band_eV": 0.32, "below_conduction_band_eV": 0.29}, {"charges": "0/-1", "above_valence_band_eV": 0.52, "below_conduction_band_eV": 0.08}], "formation_energy_with_fermi_level_at_valence_band_top_eV": {"+2": 0.63, "+1": 0.83, "0": 1.15, "-1": 1.67, "-2": 3.13}, "formation_energy_with_fermi_level_in_mid_gap_eV": 1.13, "growth_for_these_energies": {"favours_the_defect": "most", "chemical_potentials_from_elements_at_0_K_eV": {"Nb": -1.37, "Sb": -0.12}, "in_equilibrium_with": ["solid Sb₂Te₃ from the Materials Project", "solid Nb₃SbTe₆ (structure by analogy)"]}, "unpaired_electrons": {"+2": 0, "+1": 1, "0": 2, "-1": 3}, "capture_of_a_carrier": {"check_of_the_relaxation_energy": {"method": "r²SCAN+rVV10 in VASP, on its own structures, corrected for each cell's size", "in_the_first_supercell_at_one_k_point_eV": 0.13, "in_100_atoms_with_four_k_points_eV": 0.08}, "charge_before": 0, "captures": "hole", "zero_phonon_line_eV": 0.32, "relaxation_energy_eV": 0.13, "mean_phonon_energy_meV": 14, "huang_rhys_factor": 9.2, "classical_barrier_to_nonradiative_capture_eV": 0.07, "emission_peak_if_radiative_eV": null, "emission_width_at_300_K_eV": null}}, "bader_charges": {"method": "Bader's partition of r²SCAN+rVV10's density in our DFT code, on VASP's structures and spins, in units of e. They are usually much smaller than formal charges.", "by_the_cell's_charge": {"+2": {"guest": 1.43, "atom_that_it_replaces": 0.6, "nearest_neighbours": [{"element": "Te", "count": 6, "mean_charge": -0.54, "in_the_perfect_crystal": -0.48}]}, "+1": {"guest": 1.34, "atom_that_it_replaces": 0.6, "nearest_neighbours": [{"element": "Te", "count": 6, "mean_charge": -0.57, "in_the_perfect_crystal": -0.48}]}, "0": {"guest": 1.22, "atom_that_it_replaces": 0.6, "nearest_neighbours": [{"element": "Te", "count": 6, "mean_charge": -0.59, "in_the_perfect_crystal": -0.48}]}, "−1": {"guest": 1.08, "atom_that_it_replaces": 0.6, "nearest_neighbours": [{"element": "Te", "count": 6, "mean_charge": -0.6, "in_the_perfect_crystal": -0.48}]}}}, "second_code": {"method": "Our DFT code repeated the stable states in r²SCAN+rVV10 as single points on VASP's structures and spins, with its own PAW files and its own energies of the elements. It then searched each for a lower electronic state, with the spin free and the atoms held. The structures, the band edges, any change in a larger supercell and any hydrogen-like estimate are taken from the first calculation, so those aren't checked.", "levels_above_valence_band": {"(+2/+1)": {"VASP_eV": 0.2, "dft_eV": 0.2, "difference_as_percent_of_the_gap": -0.3}, "(+1/0)": {"VASP_eV": 0.32, "dft_eV": 0.32, "difference_as_percent_of_the_gap": 0.7}, "(0/−1)": {"VASP_eV": 0.52, "dft_eV": 0.53, "difference_as_percent_of_the_gap": 0.8}}, "formation_energy_from_the_elements_in_mid_gap": {"VASP_eV": -0.1, "dft_eV": -0.11}, "search_by_charge": {"+2": "It found no state more than 0.05 eV lower.", "+1": "It found no state more than 0.05 eV lower.", "0": "It found no state more than 0.05 eV lower.", "−1": "It found no state more than 0.05 eV lower."}}, "g0w0": {"method": "Our DFT code ran G₀W₀ from r²SCAN, without spin–orbit coupling, on the host's own cell, with a k-mesh of 4×2×2, and on the defect's closed shells, with the supercell's 50 sites and one k-point. A closed shell's quasiparticle gives the level with the atoms held, and our own code corrects that for the cell's size, taking its charge as a point. VASP's energy of the relaxation that follows is added where an electron leaves, and subtracted where one arrives. A level that takes several electrons at once is the mean of its steps. These levels weren't converged in the cell's size or checked against measurements, and a d or f level can depend strongly on the functional from which G₀W₀ starts.", "host's_gap_eV": 0.57, "levels": {"(+2/+1)": {"r²SCAN+rVV10's_level_as_percent_of_HSE06's_gap": 33, "G₀W₀'s_level_above_its_valence_band_eV": 0.32, "as_percent_of_its_gap": 56, "steps": [{"from_charge": 2, "to_charge": 1, "G₀W₀'s_level_with_the_atoms_held_eV": 0.42, "r²SCAN+rVV10's_relaxation_energy_eV": 0.07, "change_in_a_larger_supercell_eV": -0.03}]}}}}, "HSE06": {"method": {"name": "HSE06 supercell at one k-point, with the atoms relaxed from where r²SCAN+rVV10 left them after a search in PBEsol, and corrected for its size, with r²SCAN+rVV10's changes of energy in a larger supercell of 100 atoms at four k-points", "program": "Our DFT code, after the semilocal runs in VASP 6.6.1, with our own scripts for the search, the relaxations and the size correction", "known_error": "As it's run here, against 33 measured levels of 4d and 5d metals on a site (21 in Si or Ge), this method was 0.12 eV off on average, or 10% of the gap (32% at worst), and mostly too high, where guessing mid-gap is 26% off. Any that it didn't find in the gap (6) count as at its edge. That passed our mark. For impurities of all sorts it missed our pass mark in Ge, since it lacked over a fifth of the levels and it often mistook the change from one guest to another: 30 levels were 24% of the gap off on average, and mostly too high. The tests of the method as it's run here weren't blind: the calculation, and our rules for which values count, were refined after results on those cases had been seen, though nothing was fitted to them."}, "values": {"host_band_gap_eV": 0.63, "stable_charges": [2, 1, 0, -1], "transition_levels": [{"charges": "+2/+1", "above_valence_band_eV": 0.11, "below_conduction_band_eV": 0.53}, {"charges": "+1/0", "above_valence_band_eV": 0.26, "below_conduction_band_eV": 0.37}, {"charges": "0/-1", "above_valence_band_eV": 0.55, "below_conduction_band_eV": 0.09}], "capture_of_a_carrier": {"check_of_the_relaxation_energy": {"method": "r²SCAN+rVV10 in VASP, on its own structures, corrected for each cell's size", "in_the_first_supercell_at_one_k_point_eV": 0.08, "in_100_atoms_with_four_k_points_eV": 0.09}, "charge_before": 1, "captures": "electron", "zero_phonon_line_eV": 0.37, "relaxation_energy_eV": 0.11, "mean_phonon_energy_meV": null, "huang_rhys_factor": null, "classical_barrier_to_nonradiative_capture_eV": null, "emission_peak_if_radiative_eV": 0.27, "emission_width_at_300_K_eV": 0.18}}}, "DD-RSH-CAM": {"method": {"name": "DD-RSH-CAM supercell at one k-point, with the atoms relaxed from where r²SCAN+rVV10 left them after a search in PBEsol, and corrected for its size, with r²SCAN+rVV10's changes of energy in a larger supercell of 100 atoms at four k-points", "program": "Our DFT code, after the semilocal runs in VASP 6.6.1, with our own scripts for the search, the relaxations and the size correction", "known_error": "As it's run here, against 31 measured levels of 4d and 5d metals on a site (21 in Si or Ge), this method was 0.17 eV off on average, or 13% of the gap (32% at worst), and mostly too high, where guessing mid-gap is 25% off. Any that it didn't find in the gap (6) count as at its edge. That passed our mark. It gave no value for 2 more. For impurities of all sorts it missed our pass mark in Ge, since it lacked over a fifth of the levels and it often mistook the change from one guest to another: 30 levels were 23% of the gap off on average, and mostly too high. The tests of the method as it's run here weren't blind: the calculation, and our rules for which values count, were refined after results on those cases had been seen, though nothing was fitted to them."}, "values": {"host_band_gap_eV": 0.47, "stable_charges": [2, 1, 0, -1], "transition_levels": [{"charges": "+2/+1", "above_valence_band_eV": 0.01, "below_conduction_band_eV": 0.46}, {"charges": "+1/0", "above_valence_band_eV": 0.15, "below_conduction_band_eV": 0.32}, {"charges": "0/-1", "above_valence_band_eV": 0.41, "below_conduction_band_eV": 0.06}]}}}, "agreement": "The functionals r²SCAN+rVV10, HSE06 and DD-RSH-CAM agree that this defect can turn positive (a donor level) or negative (an acceptor level), and that it is stable at a charge of +2, +1, 0 and −1. A level counts here however deep it is, and needn't dope the crystal. Further charges may be stable in r²SCAN+rVV10. Of the levels that can be compared, (+2/+1) differs most: r²SCAN+rVV10, HSE06 and DD-RSH-CAM put it 33%, 17% and 2% of the way up their gaps, and differ by 31% of the gap. These results aren't independent: the hybrids start from r²SCAN+rVV10's structures and spins, or from each other's, and try no other charge, and r²SCAN+rVV10 takes HSE06's band edges.", "formation_energy_from_the_elements_in_mid_gap": {"about": "The guest comes from its element at 0 K, and any atom that it replaces returns to its own, so no compound limits their chemical potentials. The Fermi level is in the middle of HSE06's gap, and each method has its own lowest charge there. The elements have r²SCAN's structures and magnetic orders in each method, but for weak moments and moves worth under 0.05 eV, and any change that r²SCAN found in a larger supercell is added in each. Unless it's noted otherwise, the r²SCAN and rev-vdW-DF2 values are VASP's, shifted by our DFT code's difference from it on single points in r²SCAN. The HSE06 value comes from the same code and supercells as its levels, with no dispersion forces. The rev-vdW-DF2 value comes from single points in VASP on r²SCAN's structures and spins, at each charge within 0.5 eV of the lowest in r²SCAN. HSE06's and rev-vdW-DF2's formation energies haven't been checked against measurements. The charge in mid-gap is +1 in r²SCAN+rVV10, 0 in HSE06, +2 in rev-vdW-DF2. HSE06's value rests on elemental Nb, and a hybrid is poorly suited to a metal with partly filled d bands.", "r²SCAN+rVV10": {"program": "VASP, shifted towards our DFT code", "charge": 1, "energy_eV": -0.11}, "HSE06": {"program": "our DFT code", "charge": 0, "energy_eV": -0.35, "by_charge_with_fermi_level_at_valence_band_top_eV": {"+2": -0.72, "+1": -0.61, "0": -0.35, "−1": 0.2}}, "rev-vdW-DF2": {"program": "VASP, shifted towards our DFT code", "charge": 2, "energy_eV": 0.31}, "agreement": {"on_the_sign": "they disagree", "spread_eV": 0.66, "spread_as_percent_of_the_mean_size": 257}}, "explaining_quantities": {"about": "These are for the first supercell, and the charges that came out stable, except those whose energy is only an estimate. Each functional relaxes from the last one's structure, and stops once it's predicted to gain under 8 meV more (16 in r²SCAN, after its first step), so distances may be a few hundredths of an Å off its own minimum, or still the last one's. One k-point can split bonds that should be equal, by as much as 6% for a soft centre in a narrow gap, and so a splitting of that size doesn't show a real distortion. A guest's move off its site may be false too. Orbitals are Kohn–Sham ones at the supercell's one k-point, which misses the band edges, and count from that functional's own valence-band top with no correction for the cell's charge, so they aren't transition levels. The nearest atoms needn't all be bonded.", "host_band_edges_on_r²SCAN+rVV10's_structure_with_the_mean_potentials_aligned": {"r²SCAN+rVV10": {"valence_band_top_eV": 0.0, "conduction_band_bottom_eV": 0.44}, "HSE06": {"valence_band_top_eV": -0.16, "conduction_band_bottom_eV": 0.44}}, "host_static_permittivity_in_r²SCAN_principal_values": [27.1, 157.0, 159.9], "r²SCAN+rVV10": {"moments_and_shares": "within VASP's atomic spheres", "nearest_atoms_of_the_replaced_atom_Å": {"Te": [2.98, 3.01, 3.02, 3.19, 3.2, 3.22]}, "by_charge": {"+2": {"nearest_atoms_Å": {"Te": [2.78, 2.81, 2.83, 2.9, 2.92, 2.94]}, "guest_off_its_site_Å": 0.09, "largest_move_of_a_host_atom_Å": 0.28, "the_cell's_moment_μB": 0, "highest_filled_orbital": {"eV": -0.31, "percent_on_the_guest": 7}, "lowest_empty_orbital": {"eV": 0.35, "percent_on_the_guest": 60}}, "+1": {"nearest_atoms_Å": {"Te": [2.84, 2.85, 2.85, 2.93, 2.94, 2.96]}, "guest_off_its_site_Å": 0.1, "largest_move_of_a_host_atom_Å": 0.25, "the_cell's_moment_μB": 1, "moment_on_the_guest_μB": 0.89, "highest_filled_orbital": {"eV": -0.09, "percent_on_the_guest": 56}, "lowest_empty_orbital": {"eV": 0.34, "percent_on_the_guest": 58}}, "0": {"nearest_atoms_Å": {"Te": [2.86, 2.86, 2.88, 2.97, 2.98, 3.01]}, "guest_off_its_site_Å": 0.09, "largest_move_of_a_host_atom_Å": 0.21, "the_cell's_moment_μB": 2, "moment_on_the_guest_μB": 1.39, "highest_filled_orbital": {"eV": 0.1, "percent_on_the_guest": 56}, "lowest_empty_orbital": {"eV": 0.53, "percent_on_the_guest": 55}}, "-1": {"nearest_atoms_Å": {"Te": [2.86, 2.87, 2.9, 2.98, 2.99, 3.01]}, "guest_off_its_site_Å": 0.11, "largest_move_of_a_host_atom_Å": 0.21, "the_cell's_moment_μB": 3, "moment_on_the_guest_μB": 1.76, "highest_filled_orbital": {"eV": 0.38, "percent_on_the_guest": 55}, "lowest_empty_orbital": {"eV": 0.71, "percent_on_the_guest": 3}}}}, "HSE06": {"moments_and_shares": "Hirshfeld's and Voronoi's, in our DFT code", "nearest_atoms_of_the_replaced_atom_Å": {"Te": [2.96, 2.99, 3.0, 3.18, 3.2, 3.21]}, "by_charge": {"+2": {"nearest_atoms_Å": {"Te": [2.74, 2.77, 2.8, 2.85, 2.87, 2.89]}, "guest_off_its_site_Å": 0.11, "largest_move_of_a_host_atom_Å": 0.3, "the_cell's_moment_μB": 0, "highest_filled_orbital": {"eV": -0.3, "percent_on_the_guest": 4}, "lowest_empty_orbital": {"eV": 0.69, "percent_on_the_guest": 42}}, "+1": {"nearest_atoms_Å": {"Te": [2.82, 2.82, 2.83, 2.87, 2.88, 2.9]}, "guest_off_its_site_Å": 0.15, "largest_move_of_a_host_atom_Å": 0.27, "the_cell's_moment_μB": 1, "moment_on_the_guest_μB": 0.96, "highest_filled_orbital": {"eV": -0.22, "percent_on_the_guest": 34}, "lowest_empty_orbital": {"eV": 0.72, "percent_on_the_guest": 40}}, "0": {"nearest_atoms_Å": {"Te": [2.85, 2.87, 2.87, 2.91, 2.92, 2.94]}, "guest_off_its_site_Å": 0.14, "largest_move_of_a_host_atom_Å": 0.23, "the_cell's_moment_μB": 2, "moment_on_the_guest_μB": 1.63, "highest_filled_orbital": {"eV": 0.0, "percent_on_the_guest": 35}, "lowest_empty_orbital": {"eV": 0.93, "percent_on_the_guest": 29}}, "-1": {"nearest_atoms_Å": {"Te": [2.88, 2.88, 2.9, 2.95, 2.95, 2.98]}, "guest_off_its_site_Å": 0.14, "largest_move_of_a_host_atom_Å": 0.2, "the_cell's_moment_μB": 3, "moment_on_the_guest_μB": 2.19, "highest_filled_orbital": {"eV": 0.34, "percent_on_the_guest": 40}, "lowest_empty_orbital": {"eV": 0.97, "percent_on_the_guest": 1}}}}, "DD-RSH-CAM": {"moments_and_shares": "Hirshfeld's and Voronoi's, in our DFT code", "nearest_atoms_of_the_replaced_atom_Å": {"Te": [2.97, 3.0, 3.01, 3.19, 3.2, 3.22]}, "by_charge": {"+2": {"nearest_atoms_Å": {"Te": [2.75, 2.78, 2.8, 2.86, 2.88, 2.89]}, "guest_off_its_site_Å": 0.11, "largest_move_of_a_host_atom_Å": 0.31, "the_cell's_moment_μB": 0, "highest_filled_orbital": {"eV": -0.32, "percent_on_the_guest": 5}, "lowest_empty_orbital": {"eV": 0.52, "percent_on_the_guest": 42}}, "+1": {"nearest_atoms_Å": {"Te": [2.82, 2.82, 2.83, 2.88, 2.89, 2.91]}, "guest_off_its_site_Å": 0.14, "largest_move_of_a_host_atom_Å": 0.28, "the_cell's_moment_μB": 1, "moment_on_the_guest_μB": 1.0, "highest_filled_orbital": {"eV": -0.27, "percent_on_the_guest": 32}, "lowest_empty_orbital": {"eV": 0.54, "percent_on_the_guest": 39}}, "0": {"nearest_atoms_Å": {"Te": [2.85, 2.86, 2.87, 2.92, 2.93, 2.96]}, "guest_off_its_site_Å": 0.14, "largest_move_of_a_host_atom_Å": 0.24, "the_cell's_moment_μB": 2, "moment_on_the_guest_μB": 1.64, "highest_filled_orbital": {"eV": -0.06, "percent_on_the_guest": 34}, "lowest_empty_orbital": {"eV": 0.72, "percent_on_the_guest": 34}}, "-1": {"nearest_atoms_Å": {"Te": [2.87, 2.88, 2.9, 2.96, 2.96, 2.98]}, "guest_off_its_site_Å": 0.14, "largest_move_of_a_host_atom_Å": 0.22, "the_cell's_moment_μB": 3, "moment_on_the_guest_μB": 2.17, "highest_filled_orbital": {"eV": 0.25, "percent_on_the_guest": 38}, "lowest_empty_orbital": {"eV": 0.79, "percent_on_the_guest": 1}}}}}, "structure": {"host": {"relaxed_in": "r²SCAN+rVV10", "relaxed_by": "our DFT code", "cell": {"a": 7.526, "b": 4.339, "c": 10.692, "beta": 103.61}, "sites": [["Bi", "2m", 0.3967, 0, 0.1951], ["Sb", "2n", 0.1013, 0.5, 0.8084], ["Te", "1a", 0, 0, 0], ["Te", "1e", 0.5, 0.5, 0], ["Te", "2m", 0.2064, 0, 0.646], ["Te", "2n", 0.2771, 0.5, 0.3604]], "starting_structure": "an ordered model of a disordered alloy, made by putting other elements into a structure from the Materials Project or the Crystallography Open Database and relaxing it with the learned potential PET-OMat"}, "defect_in_r²SCAN+rVV10": {"supercell_vectors_Å": [[-7.526, 8.678, 0.004], [5.016, 4.339, 10.388], [2.51, 8.678, -10.393]], "the_16_nearest_atoms_from_the_guest_by_charge_Å": {"+2": [["Te", -2.24, 0.02, -1.64], ["Te", 1.11, -2.01, -1.62], ["Te", 1.16, 2.02, -1.6], ["Te", -1.13, -2.0, 1.76], ["Te", -1.09, 2.03, 1.79], ["Te", 2.36, 0.02, 1.76], ["Sb", 0.04, 4.34, -0.06], ["Bi", -3.73, 2.23, -0.05], ["Sb", -0.04, -4.36, -0.07], ["Bi", -3.75, -2.22, -0.11], ["Bi", 3.82, -2.15, -0.13], ["Bi", 3.86, 2.16, -0.13], ["Sb", -2.46, 0.01, 3.91], ["Bi", 1.27, -2.14, 3.96], ["Bi", 1.28, 2.18, 3.98], ["Te", -2.41, 4.36, -1.82]], "+1": [["Te", 1.14, 2.03, -1.63], ["Te", 1.08, -2.03, -1.68], ["Te", -2.31, 0.01, -1.68], ["Te", -1.17, -2.02, 1.77], ["Te", -1.14, 2.05, 1.78], ["Te", 2.36, 0.02, 1.78], ["Sb", 0.0, 4.33, -0.07], ["Bi", 3.76, -2.16, -0.14], ["Sb", -0.05, -4.34, -0.09], ["Bi", -3.75, 2.21, -0.1], ["Bi", -3.76, -2.2, -0.16], ["Bi", 3.82, 2.15, -0.16], ["Sb", -2.48, 0.01, 3.88], ["Bi", 1.25, -2.15, 3.93], ["Bi", 1.25, 2.18, 3.95], ["Te", 2.47, 0.01, -4.71]], "0": [["Te", 1.15, 2.06, -1.62], ["Te", 1.11, -2.06, -1.65], ["Te", -2.32, 0.02, -1.69], ["Te", -1.16, -2.05, 1.81], ["Te", -1.15, 2.05, 1.83], ["Te", 2.4, 0.01, 1.81], ["Bi", -3.72, 2.18, -0.1], ["Sb", 0.01, 4.33, -0.08], ["Bi", -3.73, -2.19, -0.15], ["Sb", -0.02, -4.36, -0.11], ["Bi", 3.78, -2.18, -0.15], ["Bi", 3.82, 2.14, -0.15], ["Sb", -2.45, 0.0, 3.87], ["Bi", 1.27, -2.16, 3.93], ["Bi", 1.29, 2.17, 3.95], ["Te", -2.43, 4.33, -1.85]], "-1": [["Te", 1.09, -2.05, -1.68], ["Te", 1.12, 2.06, -1.67], ["Te", -2.34, 0.02, -1.71], ["Te", -1.2, -2.06, 1.79], ["Te", -1.19, 2.05, 1.82], ["Te", 2.41, 0.01, 1.81], ["Sb", 0.02, 4.31, -0.13], ["Bi", -3.74, 2.17, -0.12], ["Bi", -3.75, -2.17, -0.17], ["Bi", 3.75, -2.19, -0.18], ["Sb", 0.0, -4.34, -0.13], ["Bi", 3.78, 2.16, -0.19], ["Sb", -2.46, 0.01, 3.84], ["Bi", 1.24, -2.16, 3.89], ["Bi", 1.28, 2.17, 3.93], ["Te", -2.47, 4.32, -1.88]]}}}, "notes": {"on all the methods": ["Charges from +2 to −2 were calculated, in a supercell of 50 atoms whose images lie 11.5 Å apart. There, at one mean-value k-point, away from Γ, VASP relaxed 48 defect structures with PBEsol, and then, with r²SCAN+rVV10, the best at each charge that the defect held. A relaxation stops, often at its first step in the second functional, once it is predicted to gain under 4 meV more in the first or 8 meV in the second (16 after its first step), and that gain is counted. One that runs out of steps may have up to 50 meV left. The size correction (after Kumagai and Oba) uses a static permittivity of 27 to 160 by axis. Across a direct gap of only 0.47 eV that permittivity may be too large, and so the correction too small. It may also be unconverged. Of the structures in PBEsol, 16 began from random distortions, at charges of +2, +1, 0 and −1. Where PBEsol left other forms near the best there, the lowest few were relaxed in r²SCAN+rVV10 too. That stage found no clearly lower state that is counted.", "Only the nearest neighbours are listed, so longer bonds may be left out.", "Every value leaves out spin–orbit coupling, which in r²SCAN+rVV10 narrows the host's gap by 0.35 eV (78%).", "The host was relaxed with its symmetry kept. On a coarser k-mesh that both codes took, VASP's gap with the supercell's PAW files differs from our DFT code's in HSE06 by −0.069 eV (−11.4%), and in DD-RSH-CAM by −0.055 eV (−11.9%). The conduction-band bottom is set by our DFT code's gap, so depths below it from VASP's cells would change by as much against VASP's own.", "DD-RSH-CAM's share of exact exchange comes from the electronic permittivity in r²SCAN, and wasn't made self-consistent. Fitted to the screening in the random-phase approximation on r²SCAN's bands, its inverse range is 1.17 Å⁻¹.", "Spin–orbit coupling closes the host's gap in r²SCAN, or nearly does, and may invert its bands, so that gap's change may understate how far the edges move.", "The search can still miss a lower structure. In 91 settled defects of a random sample, twelve further random starting structures at each charge that they held lowered the least energy at some Fermi level by over 0.1 eV in 11, in r²SCAN's first supercell. The median of those falls was 0.4 eV (17% of the gap), and the largest 1.9 eV. Counting unstable charges too, 27 of 424 states fell by over 0.1 eV. This record's values include no such further random structures.", "To scale any error here, 0.1 eV is 17% of this crystal's gap in HSE06. The tests and other runs of ours that the methods' notes cite mostly used earlier builds of the programs."], "on r²SCAN+rVV10": ["Aligned by the mean electrostatic potential, HSE06's valence-band top lies 0.16 eV below r²SCAN+rVV10's, and its conduction-band bottom 0.01 eV above r²SCAN+rVV10's, whose gap is 0.44 eV with the supercell's settings. Unless it is said below, a deep level stays put while those edges move, so its depth changes by that edge's shift.", "With r²SCAN+rVV10, VASP also relaxed the states that are stable or nearly so in a larger supercell, of 100 atoms whose images lie 15.1 Å apart, and corrected them likewise. That changed their energies by +0.21 eV at +2, +0.18 eV at +1, +0.16 eV at +1 with the electron trapped, +0.12 eV at 0 and +0.04 eV at −1. In that cell they and the perfect crystal were last relaxed with four k-points in place of one, which by itself changed their energies by up to 0.03 eV, except that a state with a trapped or a widely spread carrier kept one, and takes that change from a state without it. The results include those changes, while the structures and the relaxation that follows a capture are the first cell's. Any other charge takes the change of the nearest one that was repeated without a trapped carrier. Counting from the valence-band top, the first cell alone gave (+2/+1) at 0.23 eV; (+1/0) at 0.37 eV; (0/−1) at 0.60 eV. A still larger cell might move the formation energy by up to as much again, either way.", "At a charge of +2, it has 6 Te at 2.78 to 2.94 Å, where Sb had 6 Te at 2.99 to 3.21 Å. At a charge of +1, with one unpaired electron and 69% of the atoms' spin on one Nb, it has 6 Te at 2.84 to 2.96 Å, where Sb had 6 Te at 2.99 to 3.21 Å. At a charge of 0, with two unpaired electrons and 72% of the atoms' spin on one Nb, it has 6 Te at 2.86 to 3.01 Å, where Sb had 6 Te at 2.99 to 3.21 Å. At a charge of −1, with three unpaired electrons and 68% of the atoms' spin on one Nb, it has 6 Te at 2.86 to 3.01 Å, where Sb had 6 Te at 2.99 to 3.21 Å.", "These energies put the crystal 2 meV per atom above its competing phases of other formulas, which is within the functional's error, so it is taken as level with them, which narrows the chemical potentials' range or fixes them.", "At a charge of 0 the defect can capture a hole from the valence-band top, which frees 0.32 eV. The atoms then move, by 1.9 amu^½ Å in mass-weighted distance, and give 0.13 eV to phonons, so the emission peaks at 0.19 eV. Of that relaxation, 0.04 eV is the correction for the cell's size, mostly for the ions' polarisation beyond it. The motion and its forces are only those within the cell. By the forces that set off that motion, the phonons' mean energy is 14 meV, and so the Huang–Rhys factor is 9.2. That makes the band 0.10 eV wide at half its height in the cold, and 0.19 eV at 300 K. The two states' parabolas cross 0.07 eV up, which is the classical barrier to capture without light. Any error in HSE06's gap passes into these energies. Stiff modes rule the phonons' mean energy, so the Huang–Rhys factor is a lower bound. This isn't the light of a transition within Nb's own d or f shells, which wasn't calculated. By these energies so much of what the capture frees goes to phonons that it would hardly give light, so its peak and width are only for information. In our tests of an earlier version of this method in GaN, emission peaks were 0.15 to 0.9 eV too low, or 4 to 26% of its gap.", "Where Nb has a partly filled d or f shell, its levels are less sure, since r²SCAN misplaces such a shell. At a charge of −2 a state with two unpaired electrons lay lowest in PBEsol, but had some of its charge in a band. So the one that was kept, with no unpaired electrons, may be an excited state, and that charge more stable than it seems. That near the valence-band top, and at so high a charge, (+2/+1) may not lie in the gap at all, given the error of the correction for the cell's size.", "At a charge of −2, where it isn't stable, the last carriers may be the band's own, which only so small a cell holds near the defect. The level (0/−1) lies so near the conduction-band bottom that the charge −1 may not be stable. The charges +1 and 0 are stable by 0.10 eV at most, which is within this method's error, so they may not all be stable.", "The chemical potentials rest on energies at 0 K in r²SCAN+rVV10, by our DFT code, of the elements, the host and any competing phases, each relaxed within its symmetry and searched for lower magnetic states in small cells. Those phases were picked from lists of known and predicted crystals by earlier calculations and learned potentials' estimates, so one may have been missed. Unmeasured cells that seem to be only the host with a little of the guest weren't counted.", "The formation energy depends only on the difference between the two chemical potentials, and other pairs may give the same.", "The potentials depend on a compound of which our lists have no measured structure. If it isn't really so stable, the defect would usually cost less."], "on HSE06": ["Our DFT code then relaxed the perfect cell and seven of the defect's structures in HSE06, on the same lattice but without dispersion forces. The perfect cell's atoms moved by up to 0.05 Å, which gained 0.05 eV, and the defect's structures were given the same moves beforehand. The valence-band top and the gap of 0.63 eV are HSE06's by our DFT code for the crystal's own cell, whose atoms were relaxed likewise, but on a k-mesh and with its symmetry kept. That widened the gap by 0.03 eV.", "At each structure's end our DFT code searched for a lower electronic state, with the net spin free. The atoms were held in that search, so it can miss a state that is lower only once they have moved. At a charge of −2 it found a state 0.54 eV lower, with a net moment of 2.0 μB, which isn't counted, since a carrier is in a band or a wide orbital there, which gains too much by exchange with itself in so small a cell.", "With r²SCAN+rVV10, VASP also relaxed the states that are stable or nearly so in a larger supercell, of 100 atoms whose images lie 15.1 Å apart, and corrected them likewise. That changed their energies by +0.21 eV at +2, +0.18 eV at +1, +0.12 eV at 0 and +0.04 eV at −1. In that cell they and the perfect crystal were last relaxed with four k-points in place of one, which by itself changed their energies by up to 0.03 eV, except that a state with a trapped or a widely spread carrier kept one, and takes that change from a state without it. HSE06 wasn't run in that cell, and its energies at those charges are given the same changes. Any other charge takes the change of the nearest one that was repeated without a trapped carrier. Where its own electron is spread and not trapped, that state takes the change of the one without it.", "As the Fermi level rises through the gap, the defect's charge goes from +2 to +1, then 0, then −1. (+2/+1) lies 0.11 eV above the valence-band top and 0.53 eV below the conduction-band bottom. (+1/0) lies 0.26 eV above the valence-band top and 0.37 eV below the conduction-band bottom. (0/−1) lies 0.55 eV above the valence-band top and 0.09 eV below the conduction-band bottom.", "Counting from the valence-band top, the study from r²SCAN+rVV10's energies, in HSE06's gap of 0.60 eV on r²SCAN's structure, has (+2/+1) at 0.20 eV; (+1/0) at 0.32 eV; (0/−1) at 0.52 eV.", "At a charge of +2, it has 6 Te at 2.74 to 2.89 Å, where Sb had 6 Te at 2.96 to 3.20 Å. At a charge of +1, with one unpaired electron and 78% of the atoms' spin on one Nb, it has 6 Te at 2.82 to 2.90 Å, where Sb had 6 Te at 2.96 to 3.20 Å. At a charge of 0, with two unpaired electrons and 78% of the atoms' spin on one Nb, it has 6 Te at 2.85 to 2.94 Å, where Sb had 6 Te at 2.96 to 3.20 Å. At a charge of −1, with three unpaired electrons and 71% of the atoms' spin on one Nb, it has 6 Te at 2.88 to 2.98 Å, where Sb had 6 Te at 2.96 to 3.20 Å.", "The defect's own relaxation in HSE06 gained 0.03 eV at +2, 0.04 eV at +1, 0.04 eV at 0, 0.04 eV at −1 and 0.06 eV at −2.", "At a charge of +1 the defect can capture an electron from the conduction-band bottom, which frees 0.37 eV. The atoms then move, by 2.1 amu^½ Å in mass-weighted distance, and give 0.11 eV to phonons, so the emission peaks at 0.27 eV. Of that relaxation, 0.04 eV is the correction for the cell's size, mostly for the ions' polarisation beyond it. The motion and its forces are only those within the cell. They relax too little within the cell for the phonons' energy to be told from noise, but by a classical estimate the band is 0.18 eV wide at half its height at 300 K. As it came, that energy is 14 meV, for a Huang–Rhys factor of 7.7, which is only for information. The two states' parabolas cross 0.17 eV up, which is the classical barrier to capture without light. Any error in HSE06's gap passes into these energies. This isn't the light of a transition within Nb's own d or f shells, which wasn't calculated. With so little relaxation the barrier can't be told from noise either. This hybrid's light, as it's calculated here, wasn't checked against measurement.", "Where Nb has a partly filled d or f shell, its levels are less sure, since its starting structures and spins come from semilocal functionals, and a hybrid too can misplace such a shell. That near the valence-band top, and at so high a charge, (+2/+1) may not lie in the gap at all, given the error of the correction for the cell's size.", "The charge +1 is stable by only 0.08 eV, which is within this method's error, so it may not be stable at all. The level (0/−1) lies so near the conduction-band bottom that the charge −1 may not be stable."], "on DD-RSH-CAM": ["Our DFT code then relaxed the perfect cell and seven of the defect's structures in DD-RSH-CAM, on the same lattice but without dispersion forces. The perfect cell's atoms moved by up to 0.02 Å, which gained 0.00 eV, and the defect's structures were given the same moves beforehand. The valence-band top and the gap of 0.47 eV are DD-RSH-CAM's by our DFT code for the crystal's own cell, whose atoms were relaxed likewise, but on a k-mesh and with its symmetry kept. That widened the gap by 0.01 eV. DD-RSH-CAM's share of exact exchange falls from 100% at short range to 3% at long range, which is the inverse of the crystal's electronic permittivity, and is half way between at 0.4 Å.", "At each structure's end our DFT code searched for a lower electronic state, with the net spin free. The atoms were held in that search, so it can miss a state that is lower only once they have moved. At a charge of −2 it found a state 0.50 eV lower, with a net moment of 2.0 μB, which isn't counted, since a carrier is in a band or a wide orbital there, which gains too much by exchange with itself in so small a cell.", "With r²SCAN+rVV10, VASP also relaxed the states that are stable or nearly so in a larger supercell, of 100 atoms whose images lie 15.1 Å apart, and corrected them likewise. That changed their energies by +0.21 eV at +2, +0.18 eV at +1, +0.12 eV at 0 and +0.04 eV at −1. In that cell they and the perfect crystal were last relaxed with four k-points in place of one, which by itself changed their energies by up to 0.03 eV, except that a state with a trapped or a widely spread carrier kept one, and takes that change from a state without it. DD-RSH-CAM wasn't run in that cell, and its energies at those charges are given the same changes. Any other charge takes the change of the nearest one that was repeated without a trapped carrier. Where its own electron is spread and not trapped, that state takes the change of the one without it.", "As the Fermi level rises through the gap, the defect's charge goes from +2 to +1, then 0, then −1. (+2/+1) lies 0.01 eV above the valence-band top and 0.46 eV below the conduction-band bottom. (+1/0) lies 0.15 eV above the valence-band top and 0.32 eV below the conduction-band bottom. (0/−1) lies 0.41 eV above the valence-band top and 0.06 eV below the conduction-band bottom.", "Counting from the valence-band top, the study from r²SCAN+rVV10's energies, in HSE06's gap of 0.6 eV, has (+2/+1) at 0.20 eV; (+1/0) at 0.32 eV; (0/−1) at 0.52 eV. That puts (+2/+1) 0.41 eV, (+1/0) 0.29 eV and (0/−1) 0.08 eV below HSE06's conduction-band bottom.", "At a charge of +2, it has 6 Te at 2.75 to 2.89 Å, where Sb had 6 Te at 2.98 to 3.21 Å. At a charge of +1, with one unpaired electron and 78% of the atoms' spin on one Nb, it has 6 Te at 2.82 to 2.91 Å, where Sb had 6 Te at 2.98 to 3.21 Å. At a charge of 0, with two unpaired electrons and 78% of the atoms' spin on one Nb, it has 6 Te at 2.85 to 2.96 Å, where Sb had 6 Te at 2.98 to 3.21 Å. At a charge of −1, with three unpaired electrons and 71% of the atoms' spin on one Nb, it has 6 Te at 2.87 to 2.98 Å, where Sb had 6 Te at 2.98 to 3.21 Å.", "The defect's own relaxation in DD-RSH-CAM gained 0.03 eV at +2, 0.03 eV at +1, 0.03 eV at 0, 0.02 eV at −1 and 0.04 eV at −2.", "Where Nb has a partly filled d or f shell, its levels are less sure, since its starting structures and spins come from semilocal functionals, and a hybrid too can misplace such a shell. That near the valence-band top, and at so high a charge, (+2/+1) may not lie in the gap at all, given the error of the correction for the cell's size.", "The charge +1 is stable by only 0.07 eV, which is within this method's error, so it may not be stable at all. The level (0/−1) lies so near the conduction-band bottom that the charge −1 may not be stable."]}, "run_times": ["HSE06 single point, with a search for lower states, in our DFT code (50 atoms): 13 s on one H100.", "HSE06 relaxation, with a search for lower states, in our DFT code, 8 runs (50 atoms): 161 to 1,278 s each on 8 vCPUs (AMD EPYC, Intel Xeon).", "HSE06 band edges of the host in our DFT code (10 atoms): 12 s on 16 vCPUs (AMD EPYC).", "HSE06 relaxation of the host's own cell in our DFT code (10 atoms): 47 s on 8 vCPUs (AMD EPYC).", "HSE06 band edges of the host in our DFT code (10 atoms): 24 s on 8 vCPUs (AMD EPYC).", "DD-RSH-CAM single point, with a search for lower states, in our DFT code (50 atoms): 219 s on 8 vCPUs (AMD EPYC).", "DD-RSH-CAM relaxation, with a search for lower states, in our DFT code, 8 runs (50 atoms): 155 to 3,222 s each on 8 vCPUs (AMD EPYC, Intel Xeon).", "DD-RSH-CAM band edges of the host in our DFT code (10 atoms): 14 s on 16 vCPUs (AMD EPYC).", "DD-RSH-CAM relaxation of the host's own cell in our DFT code (10 atoms): 58 s on 8 vCPUs (AMD EPYC).", "DD-RSH-CAM band edges of the host in our DFT code (10 atoms): 74 s on 8 vCPUs (Intel Xeon).", "HSE06 single point, with a search for lower states, in our DFT code (50 atoms): 839 s on 8 vCPUs (AMD EPYC).", "HSE06 single point of a reference in our DFT code, 2 runs (1 to 2 atoms): 18 to 20 s each on 8 vCPUs (AMD EPYC).", "r²SCAN+rVV10 single point, with a search for lower states, in our DFT code, 5 runs (50 atoms): 82 to 138 s each on 8 vCPUs (AMD EPYC, Intel Xeon).", "r²SCAN+rVV10 single point of a reference in our DFT code, 2 runs (1 to 2 atoms): 6 to 10 s each on 8 vCPUs (Intel Xeon).", "G₀W₀ of the host in our DFT code (10 atoms): 101 s on 16 vCPUs (Intel Xeon).", "G₀W₀ of a doped supercell in our DFT code (50 atoms): 158 s on 16 vCPUs (Intel Xeon)."]}